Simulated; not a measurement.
{"formula": "ScNiRhIn", "space_group": "F-43m", "property": "magnetic ground state among collinear orders", "method": {"name": "r²SCAN", "program": "dft", "known_error": "On metals of V to Ni other than oxides and halides in our tests, it told rightly whether a magnet has a net moment or is an antiferromagnet in 82 of 96, made strong magnets' net moments 14% too large on average, and gave moments to 13 of 22 that have no magnetic order. Its competing phases and elements may have used any of our builds. Put on one zero, their energies agreed within 0.13 meV per atom in nine of ten, but about one magnetic run in fifty ended in another state."}, "notes": ["The moments are spins alone, and a site's is that within a sphere whose radius is about 0.4 of its atom's shortest bond.", "Moments that are too large can reverse the polarisation's sign, as they do in iron.", "In our tests r²SCAN made most magnetic metals' net moments too large, a few by over half. A weak moment can be several times too large, and even a large one may not be real."], "caution": "Some of these results are doubtful; see the notes after them.", "values": {"magnetic_order": "ferromagnetic", "kind_of_order_is_decided_in_this_method": false, "net_moment_μB_per_formula_unit": 0.57, "magnetisation_T": 0.1, "site_moments_μB": {"Ni": 0.39, "Rh": 0.22}, "spin_polarisation_at_fermi_level_percent": -27, "list_of_orders": [{"order": "parallel spins", "energy_meV_per_magnetic_atom": 0}, {"order": "no moments", "energy_meV_per_magnetic_atom": 4.1}]}, "structure": {"cell": {"a": 6.334}, "sites": [["Sc", "4a", 0, 0, 0], ["Ni", "4c", 0.25, 0.25, 0.25], ["Rh", "4d", 0.75, 0.75, 0.75], ["In", "4b", 0.5, 0.5, 0.5]], "relaxed_in": "r²SCAN", "starting_structure": "a calculated one from the Open Quantum Materials Database"}, "ground_state": {"method": "r²SCAN", "program": "dft", "energy_above_hull_meV_per_atom": 54}, "notes_on_the_results": {"notes": ["By their coarse meshes of k-points, the list's energies can be several meV off.", "The polarisation is averaged over about 0.1 eV, and is negative since it favours the minority spin.", "The magnetic order is undecided, since the lowest states are too close to rank with confidence. One of them has no moments, and the values are for another. DFT often gives a metal weak moments that the real one lacks, so this one's may not be real.", "This is the lowest state found from seven collinear starts. The list's distances and energies, per Ni or Rh atom, are from rougher runs with fewer k-points, on the structure relaxed from parallel spins. With the two compared states relaxed and with the full k-points, the best other state lies 1.6 meV per Ni or Rh atom higher."]}}